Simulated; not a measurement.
{"material": "amorphous Ga₄₅In₄₅Zn₁₀ oxide", "nominal_atomic_percent": {"Ga": 18.37, "In": 18.37, "O": 59.18, "Zn": 4.08}, "how_its_cells_were_made": "The learned potential PET-MAD-S 1.6 cooled 6 melts of about 98 atoms (starting temperature 3200 to 3600 K) at 70 to 80 K/ps, with its pressure corrected to DFT's, to 45% of their starting temperature, and then to 300 K in a few ps. VASP, in r²SCAN+rVV10 without spin, then relaxed each glass's atoms and volume at 0 K. Springs kept the hot anions from pairing. So fast a quench leaves more disorder than a real glass has, and the composition may really crystallise or unmix.", "cell": "Number 1 of 6. One cell's values scatter about the glass's.", "atoms_in_the_cell": {"Ga": 18, "In": 18, "O": 58, "Zn": 4}, "structure": {"method": "A learned potential's quench, last relaxed in r²SCAN+rVV10 by our DFT code.", "cubic_cell_side_angstrom": 10.664, "positions_angstrom": {"Ga": [[1.02, 5.7, 9.3], [5.6, 3.55, 9.26], [10.33, 0.15, 7.7], [6.0, 2.07, 1.23], [7.38, 0.58, 3.75], [5.1, 0.35, 6.17], [9.83, 8.66, 4.14], [0.83, 2.09, 1.35], [9.71, 10.03, 0.2], [8.6, 2.25, 9.97], [10.13, 1.06, 4.53], [2.08, 9.71, 5.61], [4.13, 5.97, 8.66], [9.22, 4.84, 10.44], [2.31, 3.15, 9.08], [3.56, 4.02, 6.17], [4.91, 8.81, 8.48], [3.45, 7.29, 4.1]], "In": [[6.72, 2.94, 5.79], [9.34, 7.78, 7.52], [1.43, 6.46, 6.16], [3.51, 4.3, 0.91], [1.1, 4.24, 3.74], [8.76, 3.3, 2.71], [7.38, 10.65, 8.28], [5.44, 5.02, 3.35], [8.87, 5.69, 4.86], [1.55, 9.82, 2.36], [9.91, 3.37, 7.21], [1.89, 8.98, 9.01], [3.35, 0.65, 10.61], [6.88, 6.89, 10.28], [3.81, 1.83, 3.66], [9.57, 6.89, 1.78], [3.81, 7.83, 1.02], [6.82, 9.8, 0.88]], "O": [[2.61, 1.05, 2.12], [10.65, 2.33, 3.24], [5.71, 1.22, 4.6], [8.35, 1.97, 4.69], [0.03, 0.34, 1.37], [5.46, 7.07, 7.94], [3.7, 10.19, 8.75], [5.33, 5.3, 10.03], [8.67, 8.61, 0.77], [8.26, 4.2, 6.33], [5.21, 0.48, 0.79], [3.54, 7.58, 9.53], [7.81, 6.84, 6.31], [8.19, 0.39, 10.34], [4.86, 3.17, 2.22], [1.6, 1.81, 10.19], [0.83, 7.15, 8.17], [10.41, 7.7, 5.64], [9.0, 10.28, 4.15], [3.09, 2.71, 7.46], [6.78, 2.7, 10.36], [8.44, 7.43, 3.58], [4.02, 5.94, 2.06], [9.96, 5.11, 3.05], [2.39, 9.37, 0.42], [5.31, 6.98, 4.35], [7.49, 1.68, 2.2], [3.37, 0.43, 5.49], [8.02, 5.63, 0.93], [0.13, 4.8, 5.72], [8.87, 9.76, 7.14], [7.35, 4.49, 3.75], [6.47, 9.12, 9.47], [3.15, 5.53, 7.11], [5.9, 7.85, 1.2], [9.65, 3.07, 0.67], [0.9, 10.31, 4.36], [10.56, 9.67, 9.28], [3.27, 8.61, 2.88], [2.84, 8.09, 5.72], [4.06, 2.79, 10.06], [8.61, 3.93, 8.99], [0.27, 8.17, 2.71], [1.75, 3.69, 1.78], [4.96, 3.84, 5.01], [6.55, 9.83, 2.96], [5.68, 9.39, 6.76], [9.24, 1.54, 8.32], [5.78, 4.16, 7.58], [0.7, 4.03, 8.54], [2.45, 5.78, 4.39], [8.43, 6.56, 8.95], [2.48, 3.01, 4.84], [0.08, 1.57, 6.26], [2.69, 5.02, 9.74], [1.34, 10.11, 7.25], [6.19, 1.38, 7.29], [0.01, 5.94, 0.12]], "Zn": [[6.03, 7.53, 6.11], [2.0, 1.68, 6.3], [7.39, 5.35, 7.7], [6.62, 7.97, 3.2]]}}, "density": {"method": "The volume that VASP's r²SCAN+rVV10 gave after the learned potential's quench.", "known_error": "It was 4% from the measured density (root mean square) in 45 oxide glasses and dense films.", "g_per_cm3": 6.18}, "thermal_conductivity": {"method": "Calculated by the harmonic theory of Allen and Feldman, in r²SCAN+rVV10 without spin, by our plane-wave PAW DFT code. That relaxed the cell's atoms again at its volume, to 0.003 eV/Å, and found its force constants by perturbation theory, at 500 eV and Γ. They were interpolated to 4×4×4 wavevectors, with the long-ranged forces of the Born charges. A mode's diffusivity sums its couplings to the others by the heat flux, and we gave that sum's delta function a Gaussian's standard deviation of 1.1 meV, which is four spacings of the lower half of the modes. The modes have Bose–Einstein statistics, and the structure is frozen at every temperature. Anharmonicity, the long free paths of sound waves, any electrons' heat and a film's interfaces are left out.", "known_error": "It usually reads low, and it failed its check on films. For about 55 bulk oxide glasses at room temperature, it gave a median 0.8 of the measured value, and 0.65 to 1.1 for eight in ten. About a quarter of those were measured as diffusivities, which we multiplied by our own heat capacities. For 19 oxide and nitride films the median was 0.8 too, but that range was 0.5 to 1.6, and it predicted the changes between one laboratory's films no better than assuming none. In–Zn and In–Ga–Zn oxides read 0.45 to 0.75, and no oxide of Hf or Zr could be checked. Other temperatures are nearly unchecked, and the cold values can be much lower still, as Si₃N₄'s was at 100 K.", "at_300_k_w_per_m_k": 0.811, "along_x_y_and_z_at_300_k_w_per_m_k": [0.824, 0.804, 0.805], "by_temperature_w_per_m_k": {"100 K": 0.457, "150 K": 0.601, "200 K": 0.698, "250 K": 0.765, "300 K": 0.811, "400 K": 0.866, "500 K": 0.897, "600 K": 0.915}}, "dielectric_response": {"method": "Perturbation theory in r²SCAN+rVV10 by our DFT code, on a shifted 2×2×2 mesh, with the ions' part from the harmonic modes at Γ. One soft mode can dominate that part in a cell.", "known_error": "These weren't themselves checked against measurements. In 356 oxide cells both constants were a median 2% above those of a method in VASP, whose static constant erred by about 25% against measured oxides. That one was 1.6 to 1.8 times too high for five of nine films with much La or Zr, and only 0.4 to 0.6 of the four highest measured constants, those of Nb₂O₅, SrTa₂O₆, LaLuO₃ and a bismuth borate.", "electronic_dielectric_constant": 4.06, "static_dielectric_constant": 15.5, "mean_born_charges_e": {"Ga": 2.94, "In": 3.27, "O": -2.08, "Zn": 2.14}}, "run_times": ["r²SCAN+rVV10 relaxation, perturbation theory with a field and Allen–Feldman sums in our DFT code (98 atoms): 639 s on 16 vCPUs (AMD EPYC)."]}